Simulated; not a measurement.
{"formula": "Ca2MgNi3Ge4", "space_group": "P-4m2", "property": "electric field gradients and quadrupole couplings", "method": {"name": "r²SCAN", "program": "our DFT code", "known_error": "In our tests on 74 crystals, 83 quadrupole couplings of various elements lay typically 10% from the measured ones, and within 25% four times in five, though small ones can be far off."}, "notes": ["The gradients are for atoms at rest. Vzz is the tensor's principal value of largest size. A coupling is the size of eQVzz/h, for the isotope's tabulated quadrupole moment Q (Stone, IAEA, INDC(NDS)-0833, 2021). A site's number counts its element's sites in the structure's order."], "caution": "Some of these results are doubtful; see the notes after them.", "values": {"sites": {"Ca": {"Vzz_1e21_V_per_m2": 1.29, "asymmetry": 0.14, "isotope": "43Ca", "quadrupole_coupling_size_MHz": 1.28, "highest_NQR_line_MHz": 0.273}, "Mg": {"Vzz_1e21_V_per_m2": -0.05, "asymmetry": 0.0, "Vzz_axis": "along c", "isotope": "25Mg", "quadrupole_coupling_size_MHz": 0.232, "highest_NQR_line_MHz": 0.069}, "Ni1": {"Vzz_1e21_V_per_m2": 0.7, "asymmetry": 0.0, "isotope": "61Ni", "quadrupole_coupling_size_MHz": 2.76, "highest_NQR_line_MHz": 1.38}, "Ni2": {"Vzz_1e21_V_per_m2": -2.12, "asymmetry": 0.15, "isotope": "61Ni", "quadrupole_coupling_size_MHz": 8.29, "highest_NQR_line_MHz": 4.16}, "Ge1": {"Vzz_1e21_V_per_m2": -6.98, "asymmetry": 0.0, "isotope": "73Ge", "quadrupole_coupling_size_MHz": 33.1, "highest_NQR_line_MHz": 5.51}, "Ge2": {"Vzz_1e21_V_per_m2": -7.03, "asymmetry": 0.0, "isotope": "73Ge", "quadrupole_coupling_size_MHz": 33.3, "highest_NQR_line_MHz": 5.56}, "Ge3": {"Vzz_1e21_V_per_m2": 2.69, "asymmetry": 0.92, "isotope": "73Ge", "quadrupole_coupling_size_MHz": 12.7, "highest_NQR_line_MHz": 1.97}}}, "structure": {"cell": {"a": 4.129, "c": 10.129}, "sites": [["Ca", "2g", 0, 0.5, 0.2604], ["Mg", "1a", 0, 0, 0], ["Ni", "1b", 0.5, 0.5, 0], ["Ni", "2g", 0, 0.5, 0.6163], ["Ge", "1c", 0.5, 0.5, 0.5], ["Ge", "1d", 0, 0, 0.5], ["Ge", "2g", 0, 0.5, 0.8482]], "relaxed_in": "r²SCAN", "starting_structure": "a calculated one from the Alexandria database"}, "ground_state": {"method": "r²SCAN", "program": "our DFT code", "energy_above_hull_meV_per_atom": 70, "magnetic_order": "none"}, "notes_on_the_results": {"notes": ["At Mg, a coarser mesh of k-points changes the gradient by 16%.", "The gradient at Ni1 and Ni2 is less sure than the known error says. In our repeats of gradients over 0.3 × 10²¹ V/m² that passed our other checks, our DFT code's and VASP's sizes differed by over a quarter at 17 of 48 sites of Ni and 12 of 44 of Ir, against 4% of all others.", "At Ca, Ni1, Ni2, Ge1, Ge2 and Ge3, a coarser mesh of k-points may change the gradient by up to a quarter, or by 0.04 × 10²¹ V/m² where it is small.", "Where the asymmetry is near 1, Vzz's sign and axis say little."]}, "run_times": {"this_property": ["Our DFT code, r²SCAN single point with electric field gradients, 2 runs (10 atoms): 47 s (2,250 k-points) and 52 s (1,152 k-points) on 16 vCPUs (Intel Xeon)."]}}